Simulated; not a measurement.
{"formula": "Ti6CN", "space_group": "C2/m", "property": "electric field gradients and quadrupole couplings", "method": {"name": "r²SCAN", "program": "dft", "known_error": "In our tests on 74 crystals, 83 quadrupole couplings of various elements lay typically 10% from the measured ones, and within 25% four times in five, though small ones can be far off."}, "notes": ["The gradients are for atoms at rest. Vzz is the tensor's principal value of largest size. A coupling is the size of eQVzz/h, for the isotope's tabulated quadrupole moment Q (Stone, IAEA, INDC(NDS)-0833, 2021). A site's number counts its element's sites in the structure's order."], "caution": "Some of these results are doubtful; see the notes after them.", "structure": {"cell": {"a": 5.139, "b": 9.005, "c": 5.132, "beta": 106.57}, "sites": [["Ti", "4i", 0.251, 0, 0.7476], ["Ti", "8j", 0.2461, 0.3431, 0.7492], ["C", "2a", 0, 0, 0], ["N", "2d", 0, 0.5, 0.5]], "relaxed_in": "r²SCAN", "starting_structure": "a calculated one from the Alexandria database"}, "values": {"sites": {"Ti1": {"Vzz_1e21_V_per_m2": -8.9, "asymmetry": 0.14, "isotope": "49Ti", "quadrupole_coupling_size_MHz": 53.2, "highest_NQR_line_MHz": 11.4}, "Ti2": {"Vzz_1e21_V_per_m2": 4.72, "asymmetry": 0.42, "isotope": "49Ti", "quadrupole_coupling_size_MHz": 28.2, "highest_NQR_line_MHz": 5.94}, "C": {"Vzz_1e21_V_per_m2": 0.53, "asymmetry": 0.42}, "N": {"Vzz_1e21_V_per_m2": 0.69, "asymmetry": 0.99, "isotope": "14N", "quadrupole_coupling_size_MHz": 0.343, "highest_NQR_line_MHz": 0.342}}}, "ground_state": {"method": "r²SCAN", "program": "dft", "energy_above_hull_meV_per_atom": 60, "magnetic_order": "none"}, "notes_on_the_results": {"notes": ["By Löwdin's projections, N's p orbital along the axis of Vzz holds 1.42 electrons, and the two across it 1.43 each on average. These counts move charge from anions to cations, so they compare only between sites with like neighbours, and to about 0.03 electron. In our tests an imbalance of under 0.2 electron followed the gradient poorly.", "At Ti1, Ti2 and C, a coarser mesh of k-points may change the gradient by up to a quarter, or by 0.04 × 10²¹ V/m² where it is small.", "Where the asymmetry is near 1, Vzz's sign and axis say little."]}, "run_times": {"this_property": ["r²SCAN single point with electric field gradients, 2 runs (8 atoms): 19 s (1,617 k-points) and 28 s (3,402 k-points) on 16 vCPUs (AMD EPYC).", "r²SCAN single point (8 atoms, 840 k-points): 14 s on 16 vCPUs (AMD EPYC).", "Together these used 16 vCPU-minutes."]}}